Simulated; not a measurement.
{"formula": "Cu2ZnSnSe3S", "space_group": "Cm", "property": "phonon spectrum", "method": {"name": "harmonic phonons by finite displacements in r²SCAN", "program": "The DFT code for the forces and phonopy 4.13 for the dynamical matrices, with our own scripts for the force constants, their interpolation and the sums", "known_error": "In our tests on crystals that r²SCAN makes metals without moments, the entropy at 298 K was typically 2% from the measured one and at worst 13% too low (13 crystals), the highest optical frequency at Γ, without any longitudinal shift, typically 4% and at worst 14% (14), and the zone's boundary wasn't tested. Those tests had phonopy's usual interpolation, and not this one, which hasn't been tested against measurement. It's least sure for the softest sound waves, which it can make too stiff or too soft, and so for the displacements, above all in layers, chains or molecules."}, "notes": ["The force constants are from frozen waves at 6 distinct wavevectors, on a superlattice that is at least 11 Å across.", "The electrons are smeared by 0.15 eV, which weakens any anomaly that comes from the Fermi surface.", "The sums over the modes are given whether or not the crystal survives to each temperature, and leave out anharmonicity, thermal expansion and the electrons' part.", "The k-points can move a metal's low modes far: in our tests a denser mesh raised one by half in one metal, and made a large imaginary one real in another.", "An instability that the Fermi surface causes between the calculated wavevectors could be missed, as could a weak one to a uniform strain.", "The Debye temperature is that of a Debye spectrum with the same mean frequency, and can lie far from the usual one, which rests on the sound waves.", "Wavevectors q are in the reciprocal axes of the conventional cell. After ≡ comes the shortest equivalent one.", "The values leave out spin–orbit coupling.", "The remaining notes are on the crystal's structure and ground state.", "r²SCAN puts Cu's and Ag's filled d levels too high, so such a compound's gap is typically 0.6 to 1.1 eV too narrow, and can close."], "caution": "Some of these results are doubtful; see the notes after them.", "values": {"has_imaginary_modes": false, "highest_frequency_cm-1": 314, "optical_frequencies_at_gamma_cm-1": [61, 63, 73, 84, 86, 93, 139, 148, 159, 174, 176, 186, 186, 195, 196, 210, 222, 227, 281, 287, 309], "frequencies_at_zone_boundary_cm-1": {"q = (1, 0, 1/2)": [46, 50, 53, 54, 57, 60, 79, 83, 131, 133, 141, 146, 176, 181, 184, 192, 192, 198, 211, 224, 228, 286, 290, 311], "q = (1, 0, 0) ≡ (0, 1, 0)": [48, 49, 51, 52, 57, 62, 81, 83, 131, 132, 140, 147, 177, 181, 186, 191, 194, 198, 210, 222, 230, 282, 287, 309], "q = (0, 0, 1/2)": [49, 53, 56, 60, 62, 71, 74, 78, 105, 114, 154, 158, 178, 180, 186, 190, 193, 198, 207, 224, 235, 284, 289, 313], "q = (1/2, 1/2, 1/2)": [54, 58, 65, 66, 74, 77, 87, 88, 113, 123, 136, 145, 177, 183, 185, 187, 194, 201, 203, 226, 230, 284, 291, 312], "q = (1/2, 1/2, 0)": [55, 58, 62, 67, 74, 77, 87, 88, 111, 123, 136, 149, 177, 178, 187, 187, 195, 201, 202, 223, 232, 286, 289, 314]}, "dispersion_cm-1": {"(ζ, 0, 0)": {"ζ = 0": [0, 0, 0, 61, 63, 73, 84, 86, 93, 139, 148, 159, 174, 176, 186, 186, 195, 196, 210, 222, 227, 281, 287, 309], "ζ = 1/4*": [26, 28, 55, 62, 70, 71, 77, 83, 94, 138, 147, 156, 177, 178, 186, 186, 194, 195, 211, 223, 228, 283, 287, 310], "ζ = 1/2*": [43, 46, 58, 66, 68, 77, 79, 87, 103, 134, 141, 151, 179, 180, 185, 187, 194, 197, 210, 223, 228, 285, 288, 312], "ζ = 3/4*": [48, 53, 53, 56, 67, 69, 78, 79, 130, 134, 134, 148, 178, 182, 182, 192, 192, 199, 210, 223, 229, 284, 288, 311], "ζ = 1": [48, 49, 51, 52, 57, 62, 81, 83, 131, 132, 140, 147, 177, 181, 186, 191, 194, 198, 210, 222, 230, 282, 287, 309]}, "(0, ζ, 0)": {"ζ = 0": [0, 0, 0, 61, 63, 73, 84, 86, 93, 139, 148, 159, 174, 176, 186, 186, 195, 196, 210, 222, 227, 281, 287, 309], "ζ = 1/4*": [20, 26, 46, 62, 67, 74, 78, 90, 92, 138, 146, 156, 175, 178, 186, 187, 193, 198, 208, 224, 228, 281, 287, 309], "ζ = 1/2*": [36, 50, 61, 64, 66, 80, 80, 89, 89, 138, 143, 153, 177, 180, 186, 189, 192, 202, 202, 225, 230, 282, 288, 310], "ζ = 3/4*": [46, 55, 58, 62, 63, 64, 71, 89, 114, 137, 141, 150, 177, 181, 186, 191, 194, 198, 207, 224, 230, 282, 288, 309], "ζ = 1": [48, 49, 51, 52, 57, 62, 81, 83, 131, 132, 140, 147, 177, 181, 186, 191, 194, 198, 210, 222, 230, 282, 287, 309]}, "(0, 0, ζ)": {"ζ = 0": [0, 0, 0, 61, 63, 73, 84, 86, 93, 139, 148, 159, 174, 176, 186, 186, 195, 196, 210, 222, 227, 281, 287, 309], "ζ = 1/8*": [18, 18, 31, 61, 63, 71, 82, 84, 91, 139, 149, 159, 175, 176, 187, 187, 194, 195, 210, 222, 229, 282, 287, 309], "ζ = 1/4*": [33, 34, 59, 61, 62, 68, 78, 80, 87, 136, 151, 158, 176, 178, 186, 188, 194, 194, 210, 223, 231, 282, 288, 311], "ζ = 3/8*": [44, 47, 58, 61, 64, 73, 76, 79, 89, 127, 153, 158, 177, 179, 186, 189, 193, 196, 208, 223, 234, 283, 289, 312], "ζ = 1/2": [49, 53, 56, 60, 62, 71, 74, 78, 105, 114, 154, 158, 178, 180, 186, 190, 193, 198, 207, 224, 235, 284, 289, 313]}}, "density_of_states": {"bin_width_cm-1": 20, "percent_of_modes": [0, 1, 10, 17, 7, 2, 7, 6, 6, 18, 5, 8, 0, 0, 8, 4]}, "mean_frequency_cm-1": 155, "mean_frequency_by_element_cm-1": {"Cu": 117, "Zn": 139, "Sn": 138, "Se": 156, "S": 263}, "debye_temperature_of_the_mean_frequency_K": 298, "widest_gap_cm-1": 46, "branch_groups": [{"branches": 12, "range_cm-1": [0, 159], "kinetic_energy_percent": {"Cu": 39, "Se": 26, "Sn": 16, "Zn": 15}}, {"branches": 7, "range_cm-1": [174, 212], "kinetic_energy_percent": {"Se": 66, "Cu": 16, "Zn": 14}}, {"branches": 2, "range_cm-1": [222, 235], "kinetic_energy_percent": {"Se": 57, "Sn": 39}}, {"branches": 2, "range_cm-1": [281, 291], "kinetic_energy_percent": {"S": 83}}, {"branches": 1, "range_cm-1": [309, 314], "kinetic_energy_percent": {"S": 83, "Sn": 15}}], "zero_point_energy_meV_per_atom": 28.9, "vibrational_free_energy_meV_per_atom": {"50 K": 28, "100 K": 23, "200 K": 1, "298 K": -32, "600 K": -176, "1000 K": -427}, "vibrational_entropy_J_per_K_mol_atoms": {"50 K": 5.1, "100 K": 13.9, "200 K": 27.5, "298 K": 36.7, "600 K": 53.6, "1000 K": 66.2}, "isochoric_heat_capacity_J_per_K_mol_atoms": {"50 K": 8.7, "100 K": 16.6, "200 K": 22.1, "298 K": 23.6, "600 K": 24.6, "1000 K": 24.8}, "isochoric_specific_heat_at_298_K_J_per_g_K": 0.325, "mean_on_site_force_constant_N_per_m": {"Cu": 63, "Zn": 91, "Sn": 177, "Se": 131, "S": 141}, "rms_displacement_along_one_axis_at_298_K_Å": {"Cu": 0.131, "Zn": 0.114, "Sn": 0.096, "Se": 0.1, "S": 0.1}, "rms_displacement_along_one_axis_at_0_K_Å": {"Cu": 0.054, "Zn": 0.049, "Sn": 0.039, "Se": 0.043, "S": 0.051}, "rms_displacement_by_axis_at_298_K_Å": {"Cu": {"a": 0.132, "b": 0.128, "c": 0.134}, "Zn": {"a": 0.114, "b": 0.114, "c": 0.113}, "Sn": {"a": 0.097, "b": 0.096, "c": 0.096}, "Se": {"a": 0.103, "b": 0.099, "c": 0.098}, "S": {"a": 0.096, "b": 0.104, "c": 0.098}}}, "structure": {"cell": {"a": 7.919, "b": 7.966, "c": 6.894, "beta": 125.12}, "sites": [["Cu", "4b", 0, 0.2357, 0], ["Zn", "2a", -0.0032, 0, 0.4789], ["Sn", "2a", 0.4885, 0, 0.4852], ["Se", "2a", 0.615, 0, 0.2141], ["Se", "4b", 0.1282, 0.24, 0.7553], ["S", "2a", 0.1062, 0, 0.2249]], "relaxed_in": "r²SCAN", "starting_structure": "a calculated one from the Materials Project"}, "ground_state": {"method": "r²SCAN", "program": "dft", "energy_above_hull_meV_per_atom": 20, "magnetic_order": "none"}, "notes_on_the_results": {"notes": ["For the interpolation, each force constant is shared among its pair's periodic images, with weights that fall as the seventh power of their distance, and the shares are then adjusted to meet Born and Huang's conditions of rotational invariance and zero stress. That leaves the modes at the superlattice's own wavevectors as they were calculated.", "The zone's boundary is listed only where a wave doubles the cell. The softest mode there has 54% of its kinetic energy on Cu and 46% on Se, and moves the atoms mostly along a. Cu moves furthest.", "It's calculated as a metal, without LO–TO splitting, so if the real crystal has a gap, the top of each band of modes may be too low.", "The dispersion's lines are in the reciprocal axes of the conventional cell, and run from Γ up to the wave that doubles the primitive cell. A point with * is interpolated, which is least sure for the lowest branches, and can make a real mode imaginary, or an imaginary one real."]}, "run_times": {"this_property": ["r²SCAN single point, 121 runs: from 17 s (8 atoms, 600 k-points) to 74 s (16 atoms, 300 k-points) on 16 vCPUs (AMD EPYC), summing to 1.8 h.", "phonopy, phonon spectrum and thermal properties from given force constants (8 atoms): 4 s on 4 vCPUs (AMD EPYC).", "phonopy, phonon spectrum and thermal properties from given force constants (8 atoms): 1 s on 1 vCPU (Intel Xeon).", "phonopy, phonon density of states from given force constants (8 atoms): 1 s on 1 vCPU (Intel Xeon).", "phonopy, phonon dispersion from given force constants (8 atoms): 1 s on 1 vCPU (Intel Xeon).", "Together these used 28 vCPU-hours."]}}